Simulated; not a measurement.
{"what": "The least recoil energy that knocks GeCl off a surface, as in sputtering and in the ion step of plasma atomic layer etching", "surface": "Ge(100)-(2×1), with one Cl on each dimer atom", "kick": "It's given to the group GeCl, led by its Ge, along the outward normal. All its atoms get the same velocity, whereas a real collision usually hits one. Of a recoil of the Ge alone, only 67% would be the motion of the group as a whole, so its threshold could be quite different.", "series": "Other records change the material, its ending, the modifier, its coverage, the kicked atoms or the angle.", "method": "Born–Oppenheimer molecular dynamics in plane-wave PAW DFT, with r²SCAN in VASP, a cutoff of 400 eV and no dipole correction. It has a shifted 2×2 mesh, Gaussian smearing of 0.08 eV, whose free energy it follows, and the PAW files Cl, Ge and H.", "search": "The kicked atoms are given one common velocity, and the rest start still, at 0 K. Velocity Verlet moves them on VASP's forces, with no thermostat and a time step that keeps each move under about 0.1 Å. As bonds stretch, the electrons are solved again from spin-polarised starts, and a lower state is taken. A trial near the threshold then goes back to about where that state became the lower. The energy that it still gains is added to the outward motion of the kicked atoms and their ligands. A trial ends once the leading atom has turned back, or has come clear, with whatever it carries, by 2.5 Å more than the covalent radii's sum and at least 4 Å, or by 0.8 Å less once it's over the whole slab and pulled by under 0.2 eV/Å. One that does neither in 1.6 ps or 700 steps, or that nears the slab's next image, counts as not leaving. One that is clear counts as leaving if it has energy to spare. That is its kinetic energy along the normal, less the binding that remains and the numerical drift of the total energy, of which a hot molecule, or one with atoms that weren't kicked, is charged only its rise's share. The binding comes from the slab and the fragment calculated apart, each neutral and as it stands. Kicks are tried until one that takes it off and one that doesn't lie within 6%. That assumes that a stronger kick never does less, which can fail where the atom runs into others or can take them with it. Where that seemed likely, a weaker kick was tried too.", "limits": "This is one site and one direction, and counts only the first flight. What leaves is taken to be neutral, and the electrons stay in their lowest state that was found. Their total spin is free to change, which a real flight may be too quick for, and would then cost more. There are no vibrations, which would spread the threshold, and no spin–orbit coupling, which would lower it for a heavy open-shell atom. It isn't the ion energy at which sputtering begins, since an ion passes on only part of its energy, and that has to be turned outwards.", "check_against_measurements": "Three thresholds in r²SCAN were checked against electron-beam damage. A threshold's largest part is the energy to free an atom, which was checked by 24 elements' cohesive energies, without zero-point or spin–orbit terms. In r²SCAN those are a mean of 0.36 eV (6%) off, and the differences between elements 0.51 eV (25%), of which 94% have the right sign. The three thresholds meet the marks that were set beforehand, but those differences miss theirs, of 20%, so a comparison between elemental solids is rough. Ge's own cohesive energy is 3.89 eV, 0.8% over its sublimation enthalpy at 298 K (CODATA, 1989). Its bonds to other elements weren't checked.", "slab": "Cl₈Ge₅₆H₁₆, over 128 Å². The slab was cut from the bulk crystal, with 7 atomic layers and an H-capped back. The lowest 2 layers and their H are held. Its lattice is r²SCAN+rVV10's, from our DFT code. Its free atoms were relaxed in r²SCAN in VASP, to a largest force of 0.03 eV/Å.", "threshold_in_r²SCAN": {"eV": 6.32, "between_eV": [6.157, 6.496], "found": "where the spare energy vanishes, by interpolation", "the_Ge_leaves_just_above_it_as": "GeCl", "ratio_to_the_frozen_removal_energy": 1.31}, "the_kicked_atoms": {"about": "In r²SCAN, before the kick. Bonds are judged by distance, up to 1.25 times the covalent radii's sum, but none is counted between a compound's cations, and only one for an H on a non-metal. Bader's charges scatter by about 0.1 e between like atoms, and divide a bond between the host's own atoms unreliably.", "kicked_mass_Da": 108.1, "depth_of_the_Ge_under_the_highest_atom_Å": 2.03, "bonds_to_the_rest_Å": {"Ge–Ge": [2.45, 2.45, 2.52]}, "bonds_within_the_group_Å": {"Ge–Cl": [2.16]}, "Bader_charges_e": {"the_kicked_Ge": 0.48, "the_whole_group": -0.01, "mean_of_the_atoms_that_hold_it": {"Ge": 0.15}}, "the_slab's_gap_on_these_k_points_eV": 1.35}, "frozen_removal_energy": {"about": "The energy to take the kicked atoms far away with every atom frozen, theirs and the slab's, as single points on the r²SCAN structure. The slab and the free atoms are each neutral, and each the lowest that a few starting spins led to. The other methods start from r²SCAN's electronic states, and only rVV10 has long-range dispersion. Nothing relaxes, so it's more than a desorption energy.", "eV": {"r²SCAN": 4.82, "r²SCAN+rVV10": 5.09, "PBEsol": 4.69, "RPBE": 3.73, "HSE06": 4.87}, "the_methods": "agree that it costs energy", "spread_eV": 1.37, "spread_%_of_r²SCAN's": 28.3, "moments_in_r²SCAN_μB": {"free GeCl": 1, "the slab that is left": 0.99}}, "trials_in_r²SCAN": [{"kick_eV": 6.157, "outcome": "GeCl comes clear, but would fall back", "after_fs": 382, "steps_calculated": 93, "highest_rise_of_the_group's_centre_Å": 4.7, "kinetic_energy_along_the_normal_eV": 0.1, "binding_that_remains_eV": 0.34, "spare_eV": -0.23, "gained_by_changes_of_spin_state_eV": 0.03, "drift_of_the_total_energy_%_of_the_kick": -0.2}, {"kick_eV": 6.496, "outcome": "GeCl leaves", "after_fs": 231, "steps_calculated": 60, "highest_rise_of_the_group's_centre_Å": 4.22, "kinetic_energy_along_the_normal_eV": 0.63, "binding_that_remains_eV": 0.39, "spare_eV": 0.25, "gained_by_changes_of_spin_state_eV": 0.05, "drift_of_the_total_energy_%_of_the_kick": -0.1}, {"kick_eV": 7.052, "outcome": "GeCl leaves", "after_fs": 204, "steps_calculated": 57, "highest_rise_of_the_group's_centre_Å": 4.46, "kinetic_energy_along_the_normal_eV": 1.41, "binding_that_remains_eV": 0.44, "spare_eV": 0.96, "gained_by_changes_of_spin_state_eV": 0.06, "drift_of_the_total_energy_%_of_the_kick": 0.1}], "the_slowest_flight_that_left": {"about": "In r²SCAN, after the kick of 6.496 eV. The rise, the kinetic energy and the pull are along the normal, for the centre of mass of the kicked atoms with any ligands that hung on them, less any that have broken away. Their moment is that within the PAW spheres, which hold only part of it.", "columns": ["fs", "rise_Å", "kinetic_energy_eV", "the_cell's_potential_energy_eV", "pull_back_eV_per_Å", "moment_μB"], "rows": [[15.89, 0.53, 5.7, 0.78, 2.77, 0.0], [32.88, 1.03, 4.05, 2.24, 3.54, 0.0], [52.23, 1.5, 2.8, 3.22, 1.85, 0.0], [79.9, 2.07, 2.14, 3.59, 0.84, 0.08], [106.51, 2.57, 1.71, 3.82, 0.87, 0.0], [133.06, 3.0, 1.33, 4.12, 0.86, 0.0], [168.67, 3.5, 0.92, 4.69, 0.71, 0.0], [213.33, 4.03, 0.68, 4.94, 0.32, 0.25]], "hardest_pull_eV_per_Å": 3.54, "at_a_rise_of_Å": 1.03, "as_GeCl_comes_clear": {"angle_from_the_normal_deg": 15, "kinetic_energy_of_its_sideways_motion_eV": 0.04, "kinetic_energy_of_its_rotation_and_vibration_eV": 0.16, "kinetic_energy_of_the_slab_eV": 0.71, "largest_move_of_an_atom_of_the_slab_Å": 1.25}}, "tests_of_the_method": {"The frozen removal energy in r²SCAN on a Γ-centred 3×3 mesh": {"eV": 4.83, "difference_eV": 0.01, "difference_%": 0.1}}, "structure": {"about": "In Å, with atoms counted from 0.", "cell": [[11.313, 0.0, 0.0], [0.0, 11.313, 0.0], [0.0, 0.0, 25.3]], "symbols": ["Ge", "Ge", "Ge", "Ge", "Ge", "Ge", "Ge", "Ge", "Ge", "Ge", "Ge", "Ge", "Ge", "Ge", "Ge", "Ge", "Ge", "Ge", "Ge", "Ge", "Ge", "Ge", "Ge", "Ge", "Ge", "Ge", "Ge", "Ge", "Ge", "Ge", "Ge", "Ge", "Ge", "Ge", "Ge", "Ge", "Ge", "Ge", "Ge", "Ge", "Ge", "Ge", "Ge", "Ge", "Ge", "Ge", "Ge", "Ge", "Ge", "Ge", "Ge", "Ge", "Ge", "Ge", "Ge", "Ge", "H", "H", "H", "H", "H", "H", "H", "H", "H", "H", "H", "H", "H", "H", "H", "H", "Cl", "Cl", "Cl", "Cl", "Cl", "Cl", "Cl", "Cl"], "positions": [[8.485, 5.657, 2.937], [0.0, 8.485, 2.937], [8.485, 0.0, 2.937], [0.0, 2.828, 2.937], [2.828, 5.657, 2.937], [5.657, 8.485, 2.937], [2.828, 0.0, 2.937], [5.657, 2.828, 2.937], [9.899, 4.243, 4.351], [1.414, 7.071, 4.351], [9.899, 9.899, 4.351], [1.414, 1.414, 4.351], [4.243, 4.243, 4.351], [7.071, 7.071, 4.351], [4.243, 9.899, 4.351], [7.071, 1.414, 4.351], [0.019, 5.638, 5.757], [2.848, 8.466, 5.757], [11.294, 0.02, 5.757], [2.808, 2.848, 5.758], [5.637, 5.676, 5.758], [8.465, 8.505, 5.758], [5.676, 11.294, 5.757], [8.504, 2.809, 5.757], [1.414, 4.243, 7.243], [4.242, 7.071, 7.243], [1.414, 9.9, 7.092], [4.242, 1.414, 7.093], [7.071, 4.243, 7.093], [9.899, 7.071, 7.093], [7.07, 9.9, 7.243], [9.899, 1.414, 7.243], [2.828, 5.657, 8.697], [5.656, 8.485, 8.697], [2.829, 0.0, 8.468], [5.657, 2.828, 8.468], [8.485, 5.656, 8.468], [0.0, 8.485, 8.468], [8.485, 0.001, 8.697], [0.0, 2.828, 8.697], [4.305, 4.181, 10.011], [7.133, 7.009, 10.01], [4.179, 9.961, 10.012], [7.008, 1.476, 10.012], [9.836, 4.304, 10.012], [1.352, 7.133, 10.012], [9.961, 9.838, 10.011], [1.477, 1.352, 10.011], [6.18, 5.135, 11.261], [9.009, 7.962, 11.26], [5.133, 0.523, 11.262], [7.96, 3.352, 11.263], [10.79, 6.179, 11.26], [2.304, 9.008, 11.263], [0.523, 10.791, 11.261], [3.351, 2.306, 11.262], [7.637, 4.809, 2.005], [9.333, 6.505, 2.005], [0.848, 9.333, 2.005], [10.465, 7.637, 2.005], [7.639, 10.467, 2.0], [9.331, 0.846, 2.0], [10.467, 1.982, 2.0], [0.846, 3.674, 2.0], [1.982, 4.81, 2.0], [3.674, 6.503, 2.0], [4.81, 7.639, 2.0], [6.503, 9.331, 2.0], [1.98, 10.465, 2.005], [3.676, 0.848, 2.005], [4.809, 1.98, 2.005], [6.505, 3.676, 2.005], [5.656, 5.659, 13.287], [8.486, 8.482, 13.288], [5.655, 0.003, 13.29], [8.482, 2.834, 13.291], [11.312, 5.66, 13.289], [2.824, 8.49, 13.292], [-0.001, 0.001, 13.288], [2.828, 2.826, 13.289]], "held_atoms": [0, 1, 2, 3, 4, 5, 6, 7, 8, 9, 10, 11, 12, 13, 14, 15, 56, 57, 58, 59, 60, 61, 62, 63, 64, 65, 66, 67, 68, 69, 70, 71], "kicked_atoms": [48, 72], "direction_of_the_kick": [0, 0, 1], "moves_of_over_0.2_Å_by_the_end_of_the_trial_at_6.496_eV": {"Ge 27": [0.06, 0.12, 0.17], "Ge 29": [-0.12, -0.06, 0.17], "Ge 35": [0.08, 0.17, 0.26], "Ge 36": [-0.17, -0.08, 0.26], "Ge 38": [-0.06, 0.11, 0.19], "Ge 39": [-0.11, 0.06, 0.19], "Ge 40": [0.34, 0.44, 0.29], "Ge 41": [-0.44, -0.34, 0.29], "Ge 43": [0.17, 0.3, 0.32], "Ge 44": [-0.3, -0.17, 0.32], "Ge 46": [-0.16, -0.07, 0.11], "Ge 47": [0.06, 0.16, 0.11], "Ge 48": [-0.29, 0.3, 4.3], "Ge 49": [-0.25, -0.21, 0.1], "Ge 51": [-0.04, 0.04, 0.96], "Ge 55": [0.21, 0.25, 0.1], "Cl 72": [1.18, -1.18, 4.06], "Cl 73": [0.04, -0.18, 0.17], "Cl 75": [0.87, -0.88, -0.18], "Cl 78": [0.34, -0.34, 0.2], "Cl 79": [0.19, -0.05, 0.17]}}, "run_times": ["r²SCAN relaxation in VASP (80 atoms): 347 s on 32 vCPUs (Intel Xeon).", "single point in VASP (r²SCAN), 7 runs (78 to 80 atoms): 89 to 523 s each on 32 vCPUs (AMD EPYC, Intel Xeon).", "single points of a free atom or molecule in VASP, in several spin states (r²SCAN), 4 runs (2 atoms): 48 to 64 s each on 16 vCPUs (AMD EPYC).", "a leg of a r²SCAN trajectory in VASP, 6 runs (80 atoms): 1,725 to 4,633 s each on 32 vCPUs (AMD EPYC, Intel Xeon).", "single points in VASP (r²SCAN, r²SCAN+rVV10, PBEsol, RPBE), 2 runs (78 to 80 atoms): 145 to 848 s each on 32 vCPUs (AMD EPYC, Intel Xeon).", "single points of a free atom or molecule in VASP, in several spin states (r²SCAN, r²SCAN+rVV10, PBEsol, RPBE) (2 atoms): 133 s on 16 vCPUs (Intel Xeon).", "r²SCAN single point in VASP, with Bader's charges by critic2 (80 atoms): 142 s on 32 vCPUs (AMD EPYC).", "single points in VASP (r²SCAN, HSE06), 2 runs (78 to 80 atoms): 995 to 3,456 s each on 32 vCPUs (AMD EPYC).", "single points of a free atom or molecule in VASP, in several spin states (r²SCAN, HSE06) (2 atoms): 87 s on 16 vCPUs (Intel Xeon)."]}